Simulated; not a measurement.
{"case": "Te in place of As at the interface of Al(001) on GaAs(001), ending in As", "method": "The results below are calculated by density functional theory, and not measured. Each follows the name of its functional. The learned potential PET-MAD relaxed 54 starting structures. From its lowest and displacements of the best, r²SCAN in our DFT code (PAW, 500 eV, Gaussian smearing of 0.1 eV) relaxed 12 to 0.02 eV/Å on a shifted 3×3 k-mesh, and gave the listed sites' values on 5×5. The slab has a dipole correction. Its two ends are held, at the distance that PET-MAD's relaxation or else the clean cell gave, unless r²SCAN's stress across it was over 0.3 GPa and so reset that. HSE06, also in our DFT code, ran on the whole cell at r²SCAN's structures. Its value is its difference from r²SCAN on 3×3, added to r²SCAN's. Taking that on 2×2 instead moves the energies and shifts that are given by up to 0.03 eV. For 3 of HSE06's sites our DFT code warned that a state with a gap or unpaired electrons might lie lower, which wasn't pursued. Band edges are the bulk crystal's in the same functional, placed in the cell by the potential at its atoms. For the lower density, only each region's lowest site, and any undistorted rival of a distorted one, were relaxed again by r²SCAN in a wider cell, with spin where they had it and values on 3×3. The meshes leave a change of under about 0.03 eV between the densities unresolved. A site has spin only where a moment is given. Nothing has spin–orbit coupling.", "check_against_measurements": "Too few measurements were found to check this method on compounds: r²SCAN missed 5 measured shifts of the barrier, all but one by hydrogen at an unknown density, by 0.06 eV (root mean square), against 0.14 eV for guessing no change. At contacts on Si and Ge the same method failed its checks of both segregation energies and shifts. No measurement tested a segregation or partition energy at a contact on a compound, which site is lowest, the barriers themselves, or any value in HSE06 or at the lower density.", "numerical_checks": "In 24 cases at contacts, r²SCAN single points in VASP came within 0.08 eV of our DFT code's for one segregation energy each and any shift, and a finer k-mesh moved those by up to 0.04 eV. A longer search found no lower site for that energy but for a form of Se in Si that only a dense sheet can take. A slab thinner by a fifth moved four dopants' energies at one contact by up to 0.07 eV from the semiconductor's interior and 0.13 eV from the metal's.", "limits": "This is one ordered interface at 0 K, with one dopant atom in each cell. It has no steps, dislocations, vacancies, clusters or second phases, which can dominate a real sample, and nothing tests whether so much of the dopant would dissolve.", "interface": "Calculated figures here are r²SCAN's, unless another method is named. Al (fcc, space group Fm-3m, with a = 3.99 Å before straining) is laid with its (001) face on GaAs(001), and its [1 0 0] direction along the semiconductor's [1 1 0]. The semiconductor has r²SCAN's own lattice, and the contact is strained to fit it, by +0.4% both along that direction and across it. This orientation was picked because it fits a small cell, and needn't be the one in which a real film grows. The GaAs ends in a plane of 4 As. The next plane has 4 Al, and the one over it 8 Al. The bonds from the semiconductor to the contact, up to 1.2 times the sum of the covalent radii, are 8 As–Al of 2.50 Å. The slab has 29 Å of the semiconductor under 16 Å of the contact. The contact's far face is held on the strained crystal's sites, and is bare. Hydrogen closes 6 of the 8 bonds of the semiconductor's far face, and lone pairs fill the rest. The learned potential PET-MAD searched over where the contact begins and how the two lie, with single atoms of Al added or removed, and r²SCAN relaxed 10 of its lowest structures. The lowest of those was taken. Short anneals with that potential then found no lower arrangement of the same atoms. The search may have missed a lower structure, and kept only abrupt ones, so any mixing or further reaction of the two crystals is left out. The structure wasn't compared with a measured one.", "definitions": "The segregation energy is that of the cell with Te on the lowest site found at the interface, less that with it on the lowest found in one side's interior, both in place of As. It is negative where the dopant prefers the interface, which reaches from about 3.8 Å under the boundary to 3.7 Å over it. The boundary is the height at which GaAs, below, meets Al. The energies in sites count from that lowest site at the interface. Every cell is neutral and has one dopant, so in an interior too the dopants form a sheet. Its carriers can pass to the other side, 1 to 2 nm away, so that reference isn't a bulk crystal's at a set Fermi level. The shift is the doped cell's barrier for electrons less the clean cell's, from the electrostatic potential at the deep atoms of each side, so that it includes any band bending in the first 1 to 2 nm. The barrier for holes changes by as much the other way. A barrier lies between the Fermi level and a band edge of bulk GaAs, and is negative where the Fermi level is in that band. It wasn't tried in place of Ga or Al or as an interstitial, where it may lie lower.", "warnings": ["Inside GaAs the dopant trades some charge with Al, which lowers that reference by an amount that depends on its depth and density.", "Some of these results are doubtful; see the notes after them."], "dopant_density_in_1e14_per_cm2": 1.56, "segregation_energy_eV": {"from the interior of GaAs": {"r2SCAN": -1.0, "HSE06": -1.06}}, "electron_barrier_shift_eV": {"r2SCAN": -0.29, "HSE06": -0.34}, "lowest_site_at_the_interface": {"relaxed_in": "r2SCAN", "place": "the first atomic layer of GaAs", "sort": "in place of As", "height_over_the_boundary_A": -0.8, "neighbours": "2 Ga at 2.67 Å and 2 Al at 2.76 Å", "replaces_atom": 75}, "barriers_eV": {"r2SCAN": {"clean": {"for electrons": 0.47, "for holes": 0.49}, "doped": {"for electrons": 0.18, "for holes": 0.78}}, "HSE06": {"clean": {"for electrons": 0.69, "for holes": 0.66}, "doped": {"for electrons": 0.35, "for holes": 1.0}}}, "at_a_lower_density_in_r2SCAN": {"dopant_density_in_1e14_per_cm2": 0.78, "segregation_energy_eV": {"from the interior of GaAs": null}, "electron_barrier_shift_eV": null, "neighbours_at_the_interface": "2 Ga at 2.69 Å and 2 Al at 2.74 Å"}, "sites": [{"relaxed_in": "r2SCAN", "place": "the interior of GaAs", "sort": "in place of As", "height_over_the_boundary_A": -14.9, "neighbours": "4 Ga at 2.69 Å", "replaces_atom": 38, "counts_as_the_interface": false, "energy_eV": {"r2SCAN": 1.0, "HSE06": 1.06}, "raises_the_upper_ends_levels_against_the_lowers_by_eV": {"r2SCAN": 1.04}}, {"relaxed_in": "r2SCAN", "place": "the seventh atomic layer of GaAs", "sort": "in place of As", "height_over_the_boundary_A": -9.3, "neighbours": "4 Ga at 2.67 to 2.70 Å", "replaces_atom": 42, "counts_as_the_interface": false, "energy_eV": {"r2SCAN": 0.77}, "raises_the_upper_ends_levels_against_the_lowers_by_eV": {"r2SCAN": 1.02}}, {"relaxed_in": "r2SCAN", "place": "the third atomic layer of GaAs", "sort": "in place of As", "height_over_the_boundary_A": -3.6, "neighbours": "4 Ga at 2.66 to 2.71 Å", "replaces_atom": 73, "counts_as_the_interface": true, "energy_eV": {"r2SCAN": 0.29, "HSE06": 0.28}, "electron_barrier_shift_eV": {"r2SCAN": -0.71, "HSE06": -0.8}}, {"relaxed_in": "r2SCAN", "place": "the first atomic layer of GaAs", "sort": "in place of As", "height_over_the_boundary_A": -0.8, "neighbours": "2 Ga at 2.67 Å and 2 Al at 2.76 Å", "replaces_atom": 75, "counts_as_the_interface": true, "energy_eV": {"r2SCAN": 0.0, "HSE06": 0.0}, "electron_barrier_shift_eV": {"r2SCAN": -0.29, "HSE06": -0.34}}], "change_in_an_electrons_potential_energy": {"about": "In r²SCAN, with the dopant on that lowest site: the median over the other atoms in slices of 4 Å, against the deep atoms of GaAs.", "height_over_the_boundary_A": [-29, -26, -22, -18, -14, -10, -6, -2, 2, 6, 10, 14, 17], "eV": [0.0, 0.0, 0.0, 0.0, 0.0, 0.0, -0.01, -0.02, 0.27, 0.29, 0.29, 0.29, 0.29]}, "why_null": ["For the lower density's energy from GaAs and the lower density's shift: the wider cell rearranged away from the dopant."], "structures": {"about": "Cartesian positions in Å, both relaxed in r²SCAN. The doped one has the lowest site at the interface, and began from PET-MAD's relaxed structure. Atoms count from 1.", "cell": [[8.0141, 0.0, 0.0], [0.0, 8.0141, 0.0], [0.0, 0.0, 59.9355]], "boundary_z": 36.67, "held_atoms": [1, 2, 8, 9, 15, 16, 22, 23, 29, 30, 31, 32, 33, 34, 122, 123, 127, 128, 132, 133, 137, 138, 142, 143, 147, 148, 152, 153, 157, 158], "clean": ["As 3.995 6.069 7.632", "Ga 6.172 2.026 9.239", "As 5.999 4.025 10.653", "Ga 8.002 7.999 12.073", "As 8.002 2.008 13.477", "Ga 2.000 6.017 14.912", "As 1.991 0.006 16.332", "As 3.995 1.874 8.020", "Ga 5.825 6.033 9.238", "As 5.998 0.018 10.654", "Ga 8.002 4.032 12.074", "As 8.002 6.016 13.508", "Ga 1.982 2.010 14.912", "As 1.991 4.013 16.332", "As 8.002 5.881 8.020", "Ga 1.818 2.026 9.239", "As 1.991 4.025 10.653", "Ga 3.995 0.025 12.075", "As 3.995 2.009 13.508", "Ga 5.989 6.017 14.912", "As 5.998 0.006 16.332", "As 8.002 2.061 7.632", "Ga 2.165 6.033 9.238", "As 1.992 0.018 10.654", "Ga 3.995 3.992 12.073", "As 3.995 6.015 13.478", "Ga 6.007 2.010 14.912", "As 5.998 4.013 16.332", "H 3.995 4.561 7.507", "H 3.995 0.508 7.383", "H 3.995 2.656 6.738", "H 8.002 6.661 6.736", "H 8.002 4.514 7.386", "H 8.002 0.553 7.507", "Ga 3.995 4.011 17.752", "As 3.994 6.016 19.169", "Ga 5.999 2.009 20.591", "As 5.998 4.013 22.011", "Ga 8.001 0.006 23.431", "As 8.001 2.009 24.850", "Ga 1.991 6.016 26.270", "As 1.990 0.006 27.690", "Ga 3.994 4.013 29.109", "Ga 3.995 0.008 17.752", "As 3.994 2.010 19.173", "Ga 5.997 6.017 20.591", "As 5.998 0.006 22.011", "Ga 8.001 4.013 23.431", "As 8.001 6.016 24.851", "Ga 1.990 2.009 26.270", "As 1.990 4.013 27.690", "Ga 3.994 0.006 29.109", "Ga 8.002 4.015 17.752", "As 8.001 6.017 19.173", "Ga 1.990 2.009 20.591", "As 1.991 4.013 22.011", "Ga 3.994 0.006 23.431", "As 3.994 2.009 24.851", "Ga 5.997 6.016 26.270", "As 5.997 0.006 27.690", "Ga 8.001 4.013 29.109", "Ga 8.002 0.004 17.751", "As 8.001 2.009 19.169", "Ga 1.992 6.017 20.591", "As 1.991 0.006 22.011", "Ga 3.994 4.013 23.431", "As 3.994 6.016 24.850", "Ga 5.998 2.009 26.270", "As 5.997 4.013 27.690", "Ga 8.001 0.006 29.109", "As 3.994 6.016 30.529", "Ga 5.997 2.009 31.949", "As 5.997 4.013 33.367", "Ga 8.000 0.005 34.785", "As 8.000 2.009 36.229", "Al 8.000 2.008 39.719", "Al 5.996 2.008 41.688", "Al 3.992 2.008 43.613", "Al 3.993 6.015 39.719", "Al 3.992 0.005 41.652", "Al 1.989 0.005 43.620", "Al 1.989 2.009 37.740", "As 3.994 2.009 30.529", "Ga 5.997 6.016 31.949", "As 5.997 0.006 33.367", "Ga 8.000 4.012 34.785", "As 8.000 6.016 36.229", "Al 5.996 0.005 39.626", "Al 5.996 6.015 41.688", "Al 3.992 6.015 43.613", "Al 5.996 4.012 39.626", "Al 3.992 4.012 41.652", "Al 1.989 4.012 43.620", "Al 1.989 6.016 37.740", "As 8.001 6.016 30.529", "Ga 1.990 2.009 31.949", "As 1.990 4.013 33.367", "Ga 3.993 0.005 34.785", "As 3.993 2.009 36.229", "Al 3.993 2.008 39.719", "Al 1.989 2.008 41.688", "Al 7.999 2.008 43.613", "Al 1.989 0.005 39.626", "Al 7.999 0.005 41.652", "Al 5.996 0.005 43.620", "Al 5.997 2.009 37.740", "As 8.001 2.009 30.529", "Ga 1.990 6.016 31.949", "As 1.990 0.006 33.367", "Ga 3.993 4.012 34.785", "As 3.993 6.016 36.229", "Al 1.989 4.012 39.626", "Al 1.989 6.015 41.688", "Al 7.999 6.015 43.613", "Al 8.000 6.015 39.719", "Al 7.999 4.012 41.652", "Al 5.996 4.012 43.620", "Al 5.996 6.016 37.740", "Al 5.996 2.008 45.585", "Al 3.992 2.008 47.532", "Al 1.988 2.008 49.483", "Al 7.998 2.008 51.447", "Al 6.001 2.008 53.435", "Al 3.992 0.005 45.579", "Al 1.988 0.005 47.539", "Al 7.999 0.005 49.479", "Al 5.995 0.004 51.447", "Al 3.997 0.004 53.435", "Al 5.996 6.015 45.585", "Al 3.992 6.015 47.532", "Al 1.988 6.015 49.483", "Al 7.998 6.015 51.447", "Al 6.001 6.015 53.435", "Al 3.992 4.012 45.579", "Al 1.988 4.012 47.539", "Al 7.999 4.012 49.479", "Al 5.995 4.011 51.447", "Al 3.997 4.011 53.435", "Al 1.988 2.008 45.585", "Al 7.999 2.008 47.532", "Al 5.995 2.008 49.483", "Al 3.991 2.008 51.447", "Al 1.994 2.008 53.435", "Al 7.999 0.005 45.579", "Al 5.995 0.005 47.539", "Al 3.991 0.005 49.479", "Al 1.988 0.004 51.447", "Al 8.004 0.004 53.435", "Al 1.988 6.015 45.585", "Al 7.999 6.015 47.532", "Al 5.995 6.015 49.483", "Al 3.991 6.015 51.447", "Al 1.994 6.015 53.435", "Al 7.999 4.012 45.579", "Al 5.995 4.012 47.539", "Al 3.991 4.012 49.479", "Al 1.988 4.011 51.447", "Al 8.004 4.011 53.435"], "doped": ["As 3.995 6.069 7.520", "Ga 6.172 2.026 9.127", "As 5.999 4.025 10.541", "Ga 8.002 7.999 11.959", "As 8.002 2.008 13.362", "Ga 2.000 6.017 14.796", "As 1.992 0.006 16.214", "As 3.995 1.874 7.908", "Ga 5.825 6.033 9.127", "As 5.998 0.018 10.541", "Ga 8.002 4.032 11.960", "As 8.002 6.016 13.393", "Ga 1.983 2.010 14.795", "As 1.991 4.013 16.214", "As 8.002 5.881 7.908", "Ga 1.818 2.026 9.127", "As 1.991 4.025 10.541", "Ga 3.995 0.025 11.960", "As 3.995 2.009 13.393", "Ga 5.990 6.017 14.796", "As 5.999 0.006 16.214", "As 8.002 2.061 7.521", "Ga 2.165 6.033 9.127", "As 1.992 0.018 10.541", "Ga 3.995 3.992 11.959", "As 3.995 6.015 13.362", "Ga 6.008 2.010 14.795", "As 5.999 4.013 16.214", "H 3.995 4.561 7.395", "H 3.995 0.508 7.271", "H 3.995 2.656 6.626", "H 8.002 6.661 6.624", "H 8.002 4.514 7.274", "H 8.002 0.553 7.395", "Ga 3.995 4.010 17.632", "As 3.995 6.016 19.048", "Ga 5.999 2.009 20.470", "As 5.997 4.014 21.888", "Ga 8.002 0.003 23.304", "As 8.002 2.009 24.718", "Ga 1.990 6.016 26.147", "As 1.987 0.009 27.562", "Ga 3.995 4.000 28.972", "Ga 3.995 0.009 17.632", "As 3.995 2.010 19.053", "Ga 5.997 6.016 20.468", "As 5.997 0.005 21.888", "Ga 8.002 4.015 23.305", "As 8.002 6.016 24.726", "Ga 1.987 2.009 26.140", "As 1.987 4.008 27.562", "Ga 3.995 0.016 28.973", "Ga 8.002 4.015 17.633", "As 8.002 6.017 19.053", "Ga 1.991 2.009 20.470", "As 1.992 4.014 21.888", "Ga 3.995 0.005 23.308", "As 3.995 2.009 24.726", "Ga 5.999 6.016 26.147", "As 6.002 0.009 27.562", "Ga 8.002 4.012 28.988", "Ga 8.002 0.004 17.632", "As 8.002 2.009 19.050", "Ga 1.993 6.016 20.468", "As 1.992 0.005 21.888", "Ga 3.995 4.013 23.308", "As 3.995 6.016 24.728", "Ga 6.002 2.009 26.140", "As 6.002 4.008 27.562", "Ga 8.002 0.004 28.988", "As 3.995 6.015 30.366", "Ga 6.000 2.008 31.833", "As 5.962 4.026 33.237", "Ga 8.002 -0.175 34.563", "Te 8.001 2.007 36.110", "Al 8.000 2.009 39.693", "Al 6.011 2.009 41.692", "Al 3.992 2.009 43.614", "Al 3.993 6.017 39.724", "Al 3.992 -0.010 41.672", "Al 1.986 0.005 43.621", "Al 2.136 2.010 37.838", "As 3.994 2.008 30.409", "Ga 5.974 6.016 31.802", "As 5.961 -0.009 33.237", "Ga 8.003 4.190 34.566", "As 8.001 6.016 36.188", "Al 5.996 -0.009 39.622", "Al 6.000 6.017 41.684", "Al 3.992 6.016 43.622", "Al 5.996 4.028 39.623", "Al 3.992 4.028 41.672", "Al 1.986 4.013 43.621", "Al 2.004 6.016 37.735", "As 8.002 6.016 30.409", "Ga 1.988 2.009 31.833", "As 2.029 4.026 33.237", "Ga 3.995 -0.012 34.737", "As 3.994 2.009 36.151", "Al 3.992 2.010 39.820", "Al 1.974 2.009 41.692", "Al 7.999 2.009 43.617", "Al 1.989 -0.009 39.621", "Al 7.999 0.008 41.638", "Al 5.998 0.005 43.621", "Al 5.850 2.010 37.840", "As 8.001 2.008 30.411", "Ga 2.015 6.015 31.802", "As 2.030 -0.009 33.237", "Ga 3.995 4.028 34.735", "As 3.994 6.015 36.185", "Al 1.989 4.028 39.622", "Al 1.984 6.017 41.684", "Al 7.999 6.016 43.608", "Al 8.000 6.017 39.699", "Al 7.999 4.011 41.637", "Al 5.998 4.013 43.621", "Al 5.983 6.016 37.736", "Al 5.994 2.009 45.590", "Al 3.992 2.009 47.534", "Al 1.988 2.008 49.481", "Al 7.998 2.008 51.447", "Al 6.001 2.008 53.436", "Al 3.992 0.007 45.583", "Al 1.988 0.006 47.540", "Al 7.999 0.006 49.481", "Al 5.995 0.005 51.447", "Al 3.997 0.005 53.436", "Al 5.996 6.016 45.590", "Al 3.992 6.016 47.532", "Al 1.989 6.016 49.481", "Al 7.998 6.015 51.447", "Al 6.001 6.015 53.436", "Al 3.992 4.011 45.583", "Al 1.988 4.011 47.540", "Al 7.999 4.011 49.481", "Al 5.995 4.012 51.447", "Al 3.997 4.012 53.436", "Al 1.990 2.009 45.590", "Al 7.999 2.008 47.533", "Al 5.995 2.008 49.481", "Al 3.991 2.008 51.447", "Al 1.994 2.008 53.436", "Al 7.999 0.004 45.581", "Al 5.995 0.006 47.540", "Al 3.992 0.005 49.481", "Al 1.988 0.005 51.447", "Al 8.004 0.005 53.436", "Al 1.988 6.016 45.590", "Al 7.999 6.016 47.533", "Al 5.994 6.016 49.481", "Al 3.991 6.015 51.447", "Al 1.994 6.015 53.436", "Al 7.999 4.013 45.581", "Al 5.995 4.011 47.540", "Al 3.992 4.012 49.480", "Al 1.988 4.012 51.447", "Al 8.004 4.012 53.436"]}, "notes_on_the_results": {"warnings": ["On some of the other sites r²SCAN's Fermi level reaches a band edge, which limits their shifts.", "In r²SCAN a site about halfway to the interior of GaAs differs from the like site there by −0.23 eV, so that reference depends on its depth or its neighbours."]}, "run_times": ["r²SCAN relaxation in our DFT code, 14 runs (158 atoms): 263 to 636 s each on 16 vCPUs (AMD EPYC).", "search of the dopant's sites with the learned potential PET-MAD (158 atoms): 125 s on 16 vCPUs (Intel Xeon).", "r²SCAN single point in our DFT code, 16 runs (158 atoms): 86 to 722 s each on 16 vCPUs (AMD EPYC).", "HSE06 single point in our DFT code, 4 runs (158 atoms): 457 to 924 s each on 60 vCPUs (Intel Xeon).", "HSE06 single point in our DFT code, 4 runs (158 atoms): 121 to 179 s each on 32 vCPUs (AMD EPYC).", "r²SCAN relaxation in our DFT code, 6 runs (316 atoms): 408 to 561 s each on 32 vCPUs (AMD EPYC).", "r²SCAN single point in our DFT code, 3 runs (316 atoms): 181 to 403 s each on 32 vCPUs (AMD EPYC).", "r²SCAN band edges of a bulk crystal in our DFT code, 2 runs (2 atoms): 5 to 7 s each on 16 vCPUs (AMD EPYC).", "HSE06 band edges of a bulk crystal in our DFT code (2 atoms): 8 s on 16 vCPUs (AMD EPYC)."]}